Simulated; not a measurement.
{"formula": "CH4N3Rb", "space_group": "Pnma", "property": "lattice thermal conductivity", "of": {"temperature_K": 300}, "method": {"name": "the phonons' Boltzmann equation with three-phonon, four-phonon and isotope scattering, and wave-like tunnelling between branches, on forces from r²SCAN+rVV10", "program": "The DFT code, phono3py 4.13 and FourPhonon 1.3, with our own scripts for the force constants", "known_error": "In our tests near 300 K, some in PBEsol, crystals that were too anharmonic for this method or had imaginary modes came out at 0.3 to 4 times the measured value."}, "notes": ["An element's sites are numbered in the order in which the structure lists them.", "Wavevectors q are in the reciprocal axes of the conventional cell.", "The remaining notes are on the crystal's structure and ground state.", "The gap in r²SCAN+rVV10 is typically 20 to 30% too narrow, by our tests."], "caution": "Some of these results are doubtful; see the notes after them.", "structure": {"cell": {"a": 6.871, "b": 6.976, "c": 7.408}, "sites": [["Rb", "4c", 0.0261, 0.25, 0.074], ["C", "4c", 0.1424, 0.25, 0.6275], ["N", "4c", 0.0198, 0.25, 0.48], ["N", "8d", 0.1969, 0.0765, 0.6861], ["H", "8d", 0.0476, 0.6262, 0.56], ["H", "8d", 0.2031, 0.593, 0.2866]], "relaxed_in": "r²SCAN+rVV10", "starting_structure": "a measured one from the Crystallography Open Database"}, "values": {"conductivity_W_per_m_K": null}, "ground_state": {"method": "r²SCAN+rVV10", "program": "dft", "energy_above_hull_meV_per_atom": 0, "magnetic_order": "none"}, "notes_on_the_results": {"notes": ["The conductivity isn't settled, since the calculation gives its phonons a mean width of 18.1% of their frequencies, counting none as over 100%, which is too wide for the method, whose limit is 8%. That width may be the method's error, since the crystal has stiff bonds, with phonons up to 3462 cm⁻¹, and where such bonds swing, as in a molecular ion, this method can overstate four-phonon scattering. Without four-phonon scattering, whose calculated rates are unsure once they are so high, the mean width would be 4.8%. The fitted force constants give no imaginary phonon.", "The solution itself came to 1.22 W/(m K), as a mean over directions. That and the figures below may be far off, and count as no values. In our tests, crystals that were too anharmonic mostly came out at 0.4 to 0.9 times their measured conductivities, but CuI at 4 times. The force constants were fitted to the forces in 40 randomly displaced supercells, with Born charges found by perturbation theory with r²SCAN.", "By direction, the solution came to 1.19 W/(m K) along a, 1.27 along b and 1.18 along c.", "The heat capacity is 1.90 MJ/(m³ K). In displacements as large as classical thermal motion's, the cubic forces are 15% of the harmonic ones. The strongest bonds set that figure, which says little of a loosely held atom. Over all the modes, most of which carry little heat, the phonons' widths are on average 18.1% of their frequencies, and would be 4.8% without four-phonon scattering. Four-phonon collisions make 27% of the scattering of those that carry the heat.", "Half of the heat is carried by phonons below 41 cm⁻¹, and nine tenths below 163, in a spectrum that reaches 3462 and whose widest gap runs from 1740 to 3216. Half is carried by free paths of over 6.3 nm, in modes that hold 0.88% of the heat capacity. Half is carried by phonons that are faster than 2.0 km/s, and half by those that live longer than 2.8 ps. These medians follow whichever modes still carry the heat, so more scattering can raise them.", "By frequency, in steps of 25 cm⁻¹ from zero, the shares of the heat are 12, 57, 13, 4, 1, 1, 2, 1 and 4%, with 4% above 225. By branch, counted from the lowest at each wavevector, the first 6 carry 22, 26, 25, 2, 3 and 2%, and the other 102 together 19%.", "These are the 8 modes with the largest shares of the heat on this mesh of 125 wavevectors, each with its number of equivalent wavevectors, its frequency, speed and lifetime, and their joint share: branch 3 at q = (1/5, 0, 0), ×2, 37 cm⁻¹, 3.6 km/s, 9.9 ps, 9.4%; branch 3 at q = (0, 0, 1/5), ×2, 37 cm⁻¹, 3.8 km/s, 4.8 ps, 4.6%; branch 2 at q = (0, 1/5, 1/5), ×4, 34 cm⁻¹, 2.5 km/s, 5.2 ps, 3.8%; branch 2 at q = (1/5, 1/5, 1/5), ×8, 41 cm⁻¹, 2.1 km/s, 3.4 ps, 3.2%; branch 2 at q = (0, 1/5, 0), ×2, 22 cm⁻¹, 2.1 km/s, 9.0 ps, 3.0%; branch 2 at q = (1/5, 0, 0), ×2, 28 cm⁻¹, 2.6 km/s, 5.3 ps, 2.8%; branch 1 at q = (1/5, 0, 0), ×2, 20 cm⁻¹, 2.0 km/s, 9.4 ps, 2.8%; branch 3 at q = (0, 1/5, 0), ×2, 42 cm⁻¹, 3.2 km/s, 3.6 ps, 2.7%. The modes nearest Γ also stand for the longer waves that the mesh misses, so their shares, and those of the lowest frequencies, depend on the mesh. The four-phonon rates are sampled at random, so the lifetime and share of a mode that is scattered mostly that way can be far off.", "It would be 21% higher without four-phonon scattering, the same with one isotope of each element, and the same by relaxation times, which treat every collision as resisting the flow. Tunnelling between modes gives 60% of it, or 0.73 W/(m K), which is left out of the shares of the heat above. Our own correction for the longest sound waves, which phono3py's mesh samples poorly, gives 8% of the conductivity. In grains of 100 nm, whose walls scatter every phonon, it is 1.17 W/(m K), or 96% as much. That includes 0.73 W/(m K) of tunnelling, which was calculated again with the walls' scattering added to the modes' widths. Of the heat in those grains, tunnelling aside, half is carried below 42 cm⁻¹ and nine tenths below 182, and the lowest three branches carry 71%. With tunnelling, the conductivity within such a grain is 1.12 W/(m K) along a, 1.24 along b and 1.14 along c. Tunnelling isn't calculated again for the mean values without four-phonon scattering and with one isotope of each element, but is held at 0.73 W/(m K).", "By the fitted force constants, the lowest optical mode at Γ is 46 cm⁻¹, moving the atoms mostly along b, with 81% of its kinetic energy on Rb and 13% on N; and the lowest mode of the waves that double the cell, at q = (0, 0, 1/2), is 32 cm⁻¹, moving the atoms mostly along b, with 71% of its kinetic energy on Rb and 21% on N (14% on N2). Under 40 cm⁻¹ the fit can be off by tens of cm⁻¹, and can hide a weak instability. A mode can be low because its atoms are heavy, so these shares needn't show which atom is held most loosely.", "At 300 K its phonons are strongly damped. Heat then also shifts their frequencies, which is left out, and can change the value by a third or more. The widths and the four-phonon share may be too high, and the conductivity too low, since the crystal has stiff bonds, with phonons up to 3462 cm⁻¹, and where such bonds swing, as in a molecular ion, this method can overstate four-phonon scattering. Hydrogen's zero-point motion is large, and its effect on the force constants is left out. In our test, r²SCAN gave LiH 1.5 times its measured conductivity, and NaH 3 times a pressed pellet's.", "A separate calculation of its harmonic spectrum, by frozen waves, found no imaginary mode at its own wavevectors."]}, "run_times": {"this_property": ["Drawing of randomly displaced supercells: 4 s on 4 vCPUs (Intel Xeon).", "r²SCAN+rVV10 single point, 44 runs: from 5 s (108 atoms, 4 k-points) to 24 s (180 atoms, 2×2×2 k-mesh) on 16 vCPUs (AMD EPYC), summing to 9.0 min.", "r²SCAN DFPT permittivity and Born charges with their ground state (36 atoms, 36 k-points, further k-points of its own for the field's response): 14 s on 16 vCPUs (AMD EPYC).", "phono3py and FourPhonon, phonon Boltzmann transport with three-phonon scattering and randomly sampled four-phonon processes, after a fit of force constants to given forces (36 atoms, 125 three-phonon q-points): 7.9 min on 16 vCPUs (Intel Xeon).", "Together these used 4.6 vCPU-hours."]}}